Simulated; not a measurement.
{"formula": "Hg3Cd3Sb2Br6", "space_group": "P-3m1", "property": "electric field gradients and quadrupole couplings", "method": {"name": "r²SCAN+rVV10", "program": "dft", "known_error": "These runs use's own PAW data, which differ from the ground state's."}, "notes": ["The gradients are for atoms at rest. Vzz is the tensor's principal value of largest size. A coupling is the size of eQVzz/h, for the isotope's tabulated quadrupole moment Q (Stone, IAEA, INDC(NDS)-0833, 2021). A site's number counts its element's sites in the structure's order.", "Spin–orbit coupling is left out, which can move the gradients at and beside Hg and Sb. In our tests it moved some heavy elements' by next to nothing, and Bi's in Bi₂Se₃ by over half.", "We haven't compared a gradient at Hg with measurement, so the known error doesn't cover it.", "The remaining notes are on the crystal's structure and ground state.", "The gap in r²SCAN+rVV10 is typically 20 to 30% too narrow, by our tests."], "caution": "Some of these results are doubtful; see the notes after them.", "structure": {"cell": {"a": 8.067, "c": 7.9}, "sites": [["Hg", "3e", 0.5, 0, 0], ["Cd", "1b", 0, 0, 0.5], ["Cd", "2d", "1/3", "2/3", 0.4835], ["Sb", "2d", "1/3", "2/3", 0.8338], ["Br", "6i", 0.1673, 0.8327, 0.3084]], "relaxed_in": "r²SCAN+rVV10", "starting_structure": "a calculated one, made by putting other elements into a structure from the Materials Project or the Crystallography Open Database and relaxing it with the learned potential PET-OMat"}, "values": {"sites": {"Hg": {"Vzz_1e21_V_per_m2": -70.5, "asymmetry": 0.06, "Vzz_axis": "towards a neighbouring Sb", "isotope": "201Hg", "quadrupole_coupling_size_MHz": 659, "highest_NQR_line_MHz": 330}, "Cd1": {"Vzz_1e21_V_per_m2": 3.02, "asymmetry": 0.0}, "Cd2": {"Vzz_1e21_V_per_m2": -9.54, "asymmetry": 0.0}, "Sb": {"Vzz_1e21_V_per_m2": -2.32, "asymmetry": 0.0, "isotope": "121Sb", "quadrupole_coupling_size_MHz": 30.5, "highest_NQR_line_MHz": 9.14}, "Br": {"Vzz_1e21_V_per_m2": 19.0, "asymmetry": 0.89, "isotope": "79Br", "quadrupole_coupling_size_MHz": 142, "highest_NQR_line_MHz": 79.7}}}, "ground_state": {"method": "r²SCAN+rVV10", "program": "dft", "energy_above_hull_meV_per_atom": 47, "magnetic_order": "none"}, "notes_on_the_results": {"notes": ["Among the atoms of Hg, Vzz lies along 3 different directions.", "Where the asymmetry is near 1, Vzz's sign and axis say little."]}, "run_times": {"this_property": ["r²SCAN+rVV10 single point with electric field gradients (14 atoms, 5×5×5 k-mesh): 58 s on 4 vCPUs (Intel Xeon)."]}}